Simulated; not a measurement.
{"material": "Hf₂Au on InGaP₂(110)", "family": "metallic compounds on III–V and II–VI semiconductors", "design": {"semiconductor": "InGaP2", "face": "(110)", "contact": "Hf2Au"}, "name": "Hf₂Au on InGaP₂(110)", "semiconductor": "InGaP2", "semiconductor_face": "(110)", "contact": "Hf2Au", "contact_structure": "relaxed from COD 1510176", "contact_space_group": "I4/mmm", "spin": "none, so any magnetic order is left out", "terminating_element": null, "segregated_element": null, "method": "Periodic cells of alternating semiconductor and contact, each with two interfaces and its own orientation of the contact, which takes the strain. The learned potential PET-MAD chose each cell's endings and arrangement. Our DFT code then relaxed all but the semiconductor's middle in r²SCAN (PAW, 480 eV). A barrier joins r²SCAN's Fermi level to the bulk's HSE06 band edges through the electrostatic potential in that middle, with spin–orbit coupling in the valence edge. It and the interface energy are means of the cell's two interfaces. The interface energy is against the bulk semiconductor and the strained contact, whose strain energy is the learned potential's, at the chemical potentials given, and against the pure element for any added atoms. A relaxation has settled once its forces are under 0.12 eV/Å and the next step promises under 0.03 eV, or once they are under 0.35 eV/Å and two steps have gained under 0.03 eV.", "check_against_measurements": {"summary": "This method failed its comparison with measurements on such contacts. Against 47 published barriers of cleanly laid contacts on III–V crystals, nearly all pure metals and two on an antimony-covered face, it was 0.30 eV off (root mean square), and 0.19 eV too low on average. The difference between two contacts on one crystal was 0.22 eV off, which is worse than the 0.17 eV of predicting none, though the difference between two semiconductors under one metal did beat that. These compounds, the ordered alloys and interface energies are unchecked. So these values are this method's, and aren't known to be a real contact's.", "properties": {}}, "notes": ["every interface is clean and at 0 K; the search lets the outer 3 to 4 Å of each crystal mix, which for a reactive metal can take up most or all of the contact, as that may be only 11 Å thick", "the search is short and can miss the lowest arrangement, and the barriers have no image lowering or band bending", "the k-mesh is shifted to leave out the zone's centre, so states at a band's very edge aren't sampled; a negative barrier means that the Fermi level lies in the band, and its size is rough", "VASP supplied the band edges' small steps from the k-mesh to the true extrema, and the spin–orbit shift", "InGaP₂ is an ordered crystal, which stands for the alloy with equal parts"], "caution": "Some of these results are doubtful; see the notes after them.", "electron_barrier_eV": 0.82, "hole_barrier_eV": 0.92, "hse06_band_gap_eV": 1.73, "interface_energy_J_per_m2": -0.09, "values_are": "means over the cells", "cells_without_a_result": 0, "barrier_standard_error_eV": 0.1, "barrier_standard_error_is": "from the difference between a cell's two interfaces", "chemical_potentials_against_the_elements_eV": {"In": -0.56, "Ga": -0.56, "P": -0.28, "Hf": -0.35, "Au": -0.69}, "cells": [{"contact_face": "(101)", "contact_strains_percent": [-0.8, -5.7], "area_angstrom2": 91.5, "formula": "Au20Ga30Hf52In28P62", "electron_barrier_eV": 0.86, "hole_barrier_eV": 0.87, "interface_energy_J_per_m2": -0.35, "rough_electron_barriers_at_the_semiconductors_upper_and_lower_faces_from_the_field_in_its_middle_eV": [0.99, 0.74], "k_mesh": [4, 4, 1], "largest_force_eV_per_angstrom": 0.075, "relaxation_settled": true, "thickest_mixed_layer_angstrom": 4.0, "contact_atoms": 72, "contact_atoms_over_3.6_angstrom_from_the_semiconductors": 33, "structure_from_the_learned_potential": {"lattice_angstrom": [[8.004, 5.714, 0.0], [-8.004, 5.714, 0.0], [0.979, 1.446, 45.101]], "species": ["Hf", "Hf", "Hf", "Hf", "Hf", "Au", "Au", "Au", "Au", "Au", "Hf", "P", "Hf", "Hf", "Hf", "P", "P", "Hf", "Hf", "P", "Hf", "Ga", "Hf", "Hf", "P", "P", "Ga", "P", "In", "Hf", "In", "In", "P", "In", "P", "P", "P", "P", "P", "Ga", "P", "Ga", "Ga", "Ga", "In", "In", "In", "In", "P", "P", "P", "P", "Ga", "P", "Ga", "P", "Ga", "P", "Ga", "P", "P", "In", "P", "In", "P", "In", "P", "In", "Ga", "P", "Ga", "P", "Ga", "P", "Ga", "P", "P", "In", "P", "In", "P", "In", "P", "In", "Ga", "P", "Ga", "P", "Ga", "P", "Ga", "P", "P", "In", "P", "In", "P", "In", "P", "In", "Ga", "P", "Ga", "P", "Ga", "P", "Ga", "P", "P", "P", "P", "P", "In", "In", "In", "In", "Ga", "Ga", "Ga", "Ga", "P", "P", "P", "P", "In", "Ga", "In", "P", "In", "In", "Ga", "Hf", "P", "Hf", "P", "Hf", "Hf", "P", "Ga", "P", "Hf", "P", "Hf", "Ga", "Hf", "Hf", "Hf", "P", "Hf", "Au", "Hf", "P", "Hf", "Au", "Au", "Au", "Au", "Hf", "Hf", "Hf", "Hf", "Hf", "Hf", "Hf", "Hf", "Hf", "Hf", "Au", "Au", "Au", "Au", "Au", "Hf", "Hf", "Hf", "Hf", "Hf", "Hf", "Hf", "Hf", "Hf", "Hf", "Au", "Au", "Au", "Au", "Au", "Hf", "Hf", "Hf", "Hf", "Hf"], "cartesian_positions_angstrom": [[-0.864, 2.255, -18.73], [2.295, 2.292, -18.502], [-2.492, 7.948, -18.459], [0.9, 7.862, -18.37], [4.061, 7.819, -18.141], [3.91, 4.615, -17.609], [0.664, 4.634, -17.597], [-2.543, 4.623, -17.463], [-0.608, 10.012, -17.42], [2.159, 9.551, -16.451], [0.647, 0.935, -16.354], [-1.677, 2.392, -16.339], [-0.873, 6.683, -16.205], [-4.158, 6.748, -16.052], [2.235, 6.319, -15.947], [-2.343, 8.755, -15.801], [2.007, 3.164, -15.85], [5.627, 5.79, -15.667], [-3.71, 3.003, -14.875], [-2.415, 5.223, -14.81], [-0.246, 3.746, -14.587], [-5.93, 5.278, -14.234], [-0.273, 9.374, -14.232], [3.876, 3.727, -14.098], [-0.327, 0.784, -14.01], [3.813, 6.341, -13.923], [0.224, 6.552, -13.666], [-4.449, 6.922, -13.41], [2.06, 8.415, -12.477], [5.853, 5.852, -12.356], [-2.075, 7.85, -12.222], [1.853, 2.791, -12.009], [-0.136, 4.572, -12.104], [-2.882, 3.691, -11.943], [-0.321, 9.84, -11.671], [4.126, 4.077, -11.516], [2.013, 7.118, -10.163], [5.968, 7.176, -10.148], [-5.943, 6.896, -10.065], [-3.889, 5.456, -10.061], [-1.996, 6.888, -9.914], [0.053, 5.732, -9.972], [0.006, 11.432, -9.954], [3.954, 5.774, -9.869], [2.048, 2.776, -8.06], [1.973, 8.558, -8.039], [-2.002, 8.578, -8.032], [-1.99, 2.897, -7.978], [0.074, 4.37, -8.029], [-0.02, 10.133, -7.977], [3.997, 4.41, -7.958], [-4.029, 4.374, -7.958], [-4.002, 5.714, -6.003], [2.001, 7.021, -6.003], [8.004, 5.714, -6.003], [-2.001, 7.021, -6.003], [0.0, 5.714, -6.003], [6.003, 7.021, -6.003], [4.002, 5.714, -6.003], [-6.003, 7.021, -6.003], [-4.002, 4.406, -4.002], [2.001, 8.57, -4.002], [0.0, 10.119, -4.002], [-2.001, 8.57, -4.002], [0.0, 4.406, -4.002], [-2.001, 2.857, -4.002], [4.002, 4.406, -4.002], [2.001, 2.857, -4.002], [-4.002, 5.714, -2.001], [2.001, 7.021, -2.001], [8.004, 5.714, -2.001], [-2.001, 7.021, -2.001], [0.0, 5.714, -2.001], [6.003, 7.021, -2.001], [4.002, 5.714, -2.001], [-6.003, 7.021, -2.001], [-4.002, 4.406, 0.0], [2.001, 8.57, 0.0], [0.0, 10.119, 0.0], [-2.001, 8.57, 0.0], [0.0, 4.406, 0.0], [-2.001, 2.857, 0.0], [4.002, 4.406, 0.0], [2.001, 2.857, 0.0], [-4.002, 5.714, 2.001], [2.001, 7.021, 2.001], [8.004, 5.714, 2.001], [-2.001, 7.021, 2.001], [0.0, 5.714, 2.001], [6.003, 7.021, 2.001], [4.002, 5.714, 2.001], [-6.003, 7.021, 2.001], [-4.002, 4.406, 4.002], [2.001, 8.57, 4.002], [0.0, 10.119, 4.002], [-2.001, 8.57, 4.002], [0.0, 4.406, 4.002], [-2.001, 2.857, 4.002], [4.002, 4.406, 4.002], [2.001, 2.857, 4.002], [-4.002, 5.714, 6.003], [2.001, 7.021, 6.003], [8.004, 5.714, 6.003], [-2.001, 7.021, 6.003], [0.0, 5.714, 6.003], [6.003, 7.021, 6.003], [4.002, 5.714, 6.003], [-6.003, 7.021, 6.003], [4.001, 4.352, 7.886], [-0.016, 10.057, 7.971], [-0.016, 4.445, 8.009], [-3.968, 4.418, 7.985], [2.028, 8.562, 8.04], [1.963, 2.853, 8.016], [-1.977, 2.845, 8.05], [-1.998, 8.496, 8.091], [4.073, 5.656, 9.828], [-0.115, 11.293, 9.973], [-0.01, 5.749, 10.013], [-3.913, 5.732, 9.946], [-6.066, 6.854, 9.946], [2.058, 6.961, 10.027], [5.992, 7.025, 10.095], [-1.989, 7.165, 10.351], [4.693, 3.706, 11.465], [1.899, 2.48, 11.796], [-0.382, 4.021, 12.032], [-0.111, 10.168, 12.134], [-3.63, 4.121, 12.054], [1.585, 8.107, 12.263], [-1.885, 1.736, 12.525], [-1.392, 7.634, 13.318], [-3.71, 6.214, 13.838], [-6.16, 5.173, 13.859], [3.695, 5.647, 13.832], [3.389, 2.978, 13.916], [6.208, 5.062, 14.081], [-0.451, 5.456, 14.458], [3.864, 8.244, 14.299], [1.3, 1.79, 14.719], [1.669, 6.787, 14.906], [-2.506, 8.609, 15.474], [-2.603, 4.476, 15.439], [0.122, 9.17, 15.494], [0.788, 3.899, 16.064], [3.782, 4.754, 16.305], [-4.472, 6.884, 16.42], [5.824, 6.351, 16.317], [-7.706, 6.179, 16.593], [-5.385, 4.178, 16.417], [-1.018, 6.762, 16.819], [1.705, 6.109, 17.383], [3.879, 7.643, 17.463], [-1.387, 2.784, 17.78], [0.012, 9.064, 18.082], [1.787, 2.564, 18.229], [-3.064, 8.53, 18.236], [-2.989, 5.112, 18.651], [6.267, 5.356, 18.817], [0.116, 4.909, 19.096], [-6.125, 5.159, 18.982], [3.275, 5.138, 19.273], [-4.567, 7.321, 20.227], [-1.384, 7.327, 20.132], [0.077, 1.608, 20.171], [1.723, 7.532, 19.951], [4.891, 7.566, 20.286], [-4.611, 4.111, 21.02], [-1.493, 4.065, 21.211], [0.061, 9.796, 20.951], [1.732, 3.666, 21.218], [5.014, 3.845, 21.182], [3.335, 6.075, 22.303], [6.523, 6.007, 22.373], [0.238, 6.066, 22.272], [-6.276, 6.033, 22.407], [-3.067, 6.057, 22.409], [3.339, 2.706, 23.392], [-1.445, 8.403, 23.308], [0.133, 2.683, 23.35], [1.789, 8.484, 23.204], [-2.997, 2.719, 23.381], [-4.556, 4.731, 24.712], [-1.456, 4.978, 24.423], [0.202, 10.392, 24.603], [1.784, 4.977, 24.446], [4.927, 4.824, 24.518], [3.384, 7.128, 25.467], [-1.388, 1.258, 25.539], [0.136, 7.16, 25.494], [-6.231, 7.008, 25.633], [-3.134, 7.064, 25.654]]}, "structure_relaxed_in_r2scan": {"lattice_angstrom": [[8.004, 5.714, 0.0], [-8.004, 5.714, 0.0], [1.039, 1.329, 45.027]], "species": ["Hf", "Hf", "Hf", "Hf", "Hf", "Au", "Au", "Au", "Au", "Au", "Hf", "P", "Hf", "Hf", "Hf", "P", "P", "Hf", "Hf", "P", "Hf", "Ga", "Hf", "Hf", "P", "P", "Ga", "P", "In", "Hf", "In", "In", "P", "In", "P", "P", "P", "P", "P", "Ga", "P", "Ga", "Ga", "Ga", "In", "In", "In", "In", "P", "P", "P", "P", "Ga", "P", "Ga", "P", "Ga", "P", "Ga", "P", "P", "In", "P", "In", "P", "In", "P", "In", "Ga", "P", "Ga", "P", "Ga", "P", "Ga", "P", "P", "In", "P", "In", "P", "In", "P", "In", "Ga", "P", "Ga", "P", "Ga", "P", "Ga", "P", "P", "In", "P", "In", "P", "In", "P", "In", "Ga", "P", "Ga", "P", "Ga", "P", "Ga", "P", "P", "P", "P", "P", "In", "In", "In", "In", "Ga", "Ga", "Ga", "Ga", "P", "P", "P", "P", "In", "Ga", "In", "P", "In", "In", "Ga", "Hf", "P", "Hf", "P", "Hf", "Hf", "P", "Ga", "P", "Hf", "P", "Hf", "Ga", "Hf", "Hf", "Hf", "P", "Hf", "Au", "Hf", "P", "Hf", "Au", "Au", "Au", "Au", "Hf", "Hf", "Hf", "Hf", "Hf", "Hf", "Hf", "Hf", "Hf", "Hf", "Au", "Au", "Au", "Au", "Au", "Hf", "Hf", "Hf", "Hf", "Hf", "Hf", "Hf", "Hf", "Hf", "Hf", "Au", "Au", "Au", "Au", "Au", "Hf", "Hf", "Hf", "Hf", "Hf"], "cartesian_positions_angstrom": [[-0.944, 2.314, -18.733], [2.258, 2.334, -18.549], [-2.554, 7.975, -18.502], [0.86, 7.901, -18.316], [4.005, 7.876, -18.161], [3.881, 4.587, -17.448], [0.604, 4.592, -17.518], [-2.694, 4.679, -17.416], [-0.669, 10.065, -17.44], [2.109, 9.585, -16.432], [0.612, 0.966, -16.408], [-1.82, 2.38, -16.406], [-0.929, 6.638, -16.227], [-4.203, 6.808, -16.085], [2.175, 6.354, -15.919], [-2.295, 8.764, -15.796], [1.977, 3.165, -15.781], [5.667, 5.799, -15.601], [-3.748, 3.048, -14.832], [-2.498, 5.312, -14.724], [-0.393, 3.648, -14.598], [-5.944, 5.394, -14.256], [-0.169, 9.32, -14.265], [3.89, 3.758, -14.116], [-0.256, 0.817, -14.006], [3.769, 6.375, -13.919], [0.143, 6.47, -13.668], [-4.333, 6.912, -13.422], [2.111, 8.358, -12.504], [5.819, 5.942, -12.381], [-2.016, 7.964, -12.191], [1.882, 2.755, -12.046], [-0.096, 4.564, -12.104], [-2.775, 3.63, -11.966], [-0.295, 9.936, -11.753], [4.138, 4.101, -11.515], [2.023, 7.109, -10.168], [5.987, 7.152, -10.125], [-5.923, 6.874, -10.082], [-3.842, 5.425, -10.094], [-1.975, 6.89, -9.931], [0.07, 5.725, -9.967], [0.023, 11.415, -9.957], [3.958, 5.769, -9.86], [2.051, 2.761, -8.074], [1.987, 8.55, -8.048], [-2.001, 8.566, -8.042], [-1.987, 2.896, -7.977], [0.078, 4.365, -8.012], [-0.014, 10.122, -7.977], [4.0, 4.399, -7.948], [-4.02, 4.376, -7.959], [-4.002, 5.714, -6.003], [2.001, 7.021, -6.003], [8.004, 5.714, -6.003], [-2.001, 7.021, -6.003], [0.0, 5.714, -6.003], [6.003, 7.021, -6.003], [4.002, 5.714, -6.003], [-6.003, 7.021, -6.003], [-4.002, 4.406, -4.002], [2.001, 8.57, -4.002], [0.0, 10.119, -4.002], [-2.001, 8.57, -4.002], [0.0, 4.406, -4.002], [-2.001, 2.857, -4.002], [4.002, 4.406, -4.002], [2.001, 2.857, -4.002], [-4.002, 5.714, -2.001], [2.001, 7.021, -2.001], [8.004, 5.714, -2.001], [-2.001, 7.021, -2.001], [0.0, 5.714, -2.001], [6.003, 7.021, -2.001], [4.002, 5.714, -2.001], [-6.003, 7.021, -2.001], [-4.002, 4.406, 0.0], [2.001, 8.57, 0.0], [0.0, 10.119, 0.0], [-2.001, 8.57, 0.0], [0.0, 4.406, 0.0], [-2.001, 2.857, 0.0], [4.002, 4.406, 0.0], [2.001, 2.857, 0.0], [-4.002, 5.714, 2.001], [2.001, 7.021, 2.001], [8.004, 5.714, 2.001], [-2.001, 7.021, 2.001], [0.0, 5.714, 2.001], [6.003, 7.021, 2.001], [4.002, 5.714, 2.001], [-6.003, 7.021, 2.001], [-4.002, 4.406, 4.002], [2.001, 8.57, 4.002], [0.0, 10.119, 4.002], [-2.001, 8.57, 4.002], [0.0, 4.406, 4.002], [-2.001, 2.857, 4.002], [4.002, 4.406, 4.002], [2.001, 2.857, 4.002], [-4.002, 5.714, 6.003], [2.001, 7.021, 6.003], [8.004, 5.714, 6.003], [-2.001, 7.021, 6.003], [0.0, 5.714, 6.003], [6.003, 7.021, 6.003], [4.002, 5.714, 6.003], [-6.003, 7.021, 6.003], [3.982, 4.36, 7.891], [-0.03, 10.045, 7.966], [-0.032, 4.445, 8.01], [-3.99, 4.428, 7.993], [2.023, 8.554, 8.05], [1.944, 2.852, 8.014], [-2.002, 2.862, 8.041], [-2.024, 8.496, 8.082], [4.04, 5.649, 9.858], [-0.145, 11.3, 9.96], [-0.027, 5.739, 10.036], [-3.925, 5.662, 10.043], [-6.092, 6.838, 9.934], [2.025, 6.965, 10.054], [5.962, 7.04, 10.085], [-2.02, 7.171, 10.335], [4.711, 3.668, 11.426], [1.871, 2.513, 11.737], [-0.383, 4.125, 12.144], [-0.211, 10.152, 12.123], [-3.723, 4.022, 12.166], [1.674, 8.192, 12.251], [-1.646, 1.772, 12.458], [-1.359, 7.744, 13.32], [-3.783, 6.181, 13.832], [-6.26, 5.17, 13.888], [3.405, 5.555, 13.809], [3.373, 2.938, 13.886], [6.083, 5.027, 14.037], [-0.392, 5.632, 14.467], [4.727, 7.505, 14.598], [1.224, 1.844, 14.677], [1.765, 7.187, 15.023], [-2.565, 8.618, 15.474], [-2.694, 4.455, 15.389], [0.057, 9.305, 15.512], [0.792, 3.988, 16.003], [3.718, 4.798, 16.299], [-4.49, 6.931, 16.442], [5.844, 6.109, 16.41], [-7.717, 6.33, 16.628], [-5.407, 4.221, 16.452], [-1.046, 6.825, 16.821], [1.744, 6.219, 17.368], [4.019, 7.722, 17.443], [-1.313, 2.845, 17.797], [0.105, 9.057, 18.071], [1.803, 2.702, 18.208], [-3.054, 8.601, 18.209], [-2.971, 5.147, 18.651], [6.339, 5.346, 18.899], [0.167, 5.026, 19.11], [-6.121, 5.271, 18.982], [3.287, 5.236, 19.255], [-4.547, 7.396, 20.216], [-1.383, 7.388, 20.134], [0.094, 1.702, 20.171], [1.754, 7.592, 20.016], [4.914, 7.583, 20.332], [-4.615, 4.128, 20.95], [-1.478, 4.08, 21.132], [0.109, 9.817, 20.915], [1.788, 3.692, 21.214], [5.016, 3.925, 21.116], [3.343, 6.046, 22.309], [6.572, 5.97, 22.363], [0.238, 6.045, 22.246], [-6.261, 6.023, 22.387], [-3.067, 6.022, 22.374], [3.357, 2.688, 23.363], [-1.444, 8.372, 23.295], [0.146, 2.664, 23.317], [1.797, 8.449, 23.204], [-2.99, 2.662, 23.385], [-4.569, 4.673, 24.67], [-1.432, 4.942, 24.333], [0.265, 10.348, 24.63], [1.785, 4.96, 24.432], [4.938, 4.854, 24.431], [3.396, 7.035, 25.494], [-1.382, 1.182, 25.516], [0.148, 7.063, 25.467], [-6.226, 6.952, 25.535], [-3.135, 6.955, 25.582]]}}, {"contact_face": "(001)", "contact_strains_percent": [1.9, -4.3], "area_angstrom2": 91.5, "formula": "Au18Ga28Hf45In25P57", "electron_barrier_eV": 0.67, "hole_barrier_eV": 1.06, "interface_energy_J_per_m2": -0.13, "k_mesh": [4, 2, 1], "largest_force_eV_per_angstrom": 0.061, "relaxation_settled": true, "thickest_mixed_layer_angstrom": 1.7, "contact_atoms": 63, "contact_atoms_over_3.6_angstrom_from_the_semiconductors": 34, "structure_from_the_learned_potential": {"lattice_angstrom": [[4.002, 5.714, 0.0], [-12.006, 5.714, 0.0], [-1.41, 0.94, 40.756]], "species": ["Au", "Au", "Au", "Au", "Au", "Au", "Au", "Au", "Au", "Hf", "Hf", "Hf", "Hf", "Hf", "Hf", "Hf", "Hf", "P", "P", "P", "Ga", "P", "Hf", "P", "Ga", "Ga", "Hf", "Ga", "In", "P", "In", "P", "In", "P", "In", "P", "P", "P", "P", "P", "Ga", "Ga", "Ga", "Ga", "In", "In", "In", "In", "P", "P", "P", "P", "Ga", "P", "Ga", "P", "Ga", "P", "Ga", "P", "P", "In", "P", "In", "P", "In", "P", "In", "Ga", "P", "Ga", "P", "Ga", "P", "Ga", "P", "P", "In", "P", "In", "P", "In", "P", "In", "Ga", "P", "Ga", "P", "Ga", "P", "Ga", "P", "P", "In", "P", "In", "P", "In", "P", "In", "Ga", "P", "Ga", "P", "Ga", "P", "Ga", "P", "P", "P", "P", "In", "P", "In", "In", "In", "Ga", "Ga", "Ga", "Ga", "In", "P", "P", "P", "P", "P", "P", "P", "Hf", "Hf", "Hf", "Hf", "Hf", "Hf", "Hf", "Hf", "P", "Hf", "Hf", "Hf", "Hf", "Hf", "Hf", "Hf", "Hf", "Hf", "Au", "Au", "Au", "Au", "Au", "Au", "Au", "Au", "Au", "Hf", "Hf", "Hf", "Hf", "Hf", "Hf", "Hf", "Hf", "Hf", "Hf", "Hf", "Hf", "Hf", "Hf", "Hf", "Hf", "Hf", "Hf"], "cartesian_positions_angstrom": [[-2.685, 3.07, -18.373], [-5.847, 3.621, -18.34], [-5.514, 6.991, -18.251], [-5.022, 10.027, -18.22], [-2.285, 6.335, -18.224], [0.336, 2.516, -18.178], [0.757, 5.567, -18.033], [-8.027, 10.496, -18.028], [-8.507, 7.45, -17.98], [-1.34, 1.174, -16.318], [-0.269, 7.752, -16.3], [-1.335, 4.582, -16.26], [-6.763, 5.301, -16.272], [1.997, 3.742, -16.202], [-10.348, 6.251, -16.158], [-3.777, 7.651, -16.135], [-7.092, 8.499, -15.745], [-4.974, 9.892, -15.661], [-5.973, 3.249, -14.905], [-2.425, 2.824, -14.676], [0.666, 5.514, -14.568], [-5.596, 6.857, -14.36], [-4.071, 4.825, -14.32], [-9.357, 7.77, -14.252], [-8.406, 11.092, -14.276], [-1.823, 6.502, -14.154], [0.095, 2.702, -14.108], [-8.012, 5.762, -13.862], [-6.013, 8.555, -12.224], [0.126, 4.506, -12.153], [-1.992, 8.386, -12.128], [-7.946, 10.257, -12.078], [-2.037, 2.946, -11.96], [-7.982, 4.383, -11.945], [-9.844, 8.654, -11.792], [-4.07, 4.389, -11.818], [-1.996, 1.286, -10.049], [-6.025, 7.067, -10.105], [-2.014, 6.987, -9.998], [-9.95, 6.997, -9.943], [-7.97, 11.46, -10.013], [-0.007, 5.692, -10.013], [-7.968, 5.679, -9.956], [-4.043, 5.744, -9.91], [-2.01, 2.848, -8.012], [-6.005, 8.562, -8.031], [-1.99, 8.553, -8.003], [-9.984, 8.592, -7.968], [0.003, 4.392, -8.021], [-7.987, 10.141, -8.027], [-7.991, 4.384, -7.984], [-4.012, 4.4, -7.97], [-8.004, 5.714, -6.003], [-6.003, 7.021, -6.003], [-4.002, 5.714, -6.003], [-2.001, 7.021, -6.003], [4.002, 5.714, -6.003], [-10.005, 7.021, -6.003], [0.0, 5.714, -6.003], [-2.001, 1.308, -6.003], [-8.004, 4.406, -4.002], [-6.003, 8.57, -4.002], [-4.002, 4.406, -4.002], [-6.003, 2.857, -4.002], [-8.004, 10.119, -4.002], [2.001, 2.857, -4.002], [0.0, 4.406, -4.002], [-2.001, 2.857, -4.002], [-8.004, 5.714, -2.001], [-6.003, 7.021, -2.001], [-4.002, 5.714, -2.001], [-2.001, 7.021, -2.001], [4.002, 5.714, -2.001], [-10.005, 7.021, -2.001], [0.0, 5.714, -2.001], [-2.001, 1.308, -2.001], [-8.004, 4.406, 0.0], [-6.003, 8.57, 0.0], [-4.002, 4.406, 0.0], [-6.003, 2.857, 0.0], [-8.004, 10.119, 0.0], [2.001, 2.857, 0.0], [0.0, 4.406, 0.0], [-2.001, 2.857, 0.0], [-8.004, 5.714, 2.001], [-6.003, 7.021, 2.001], [-4.002, 5.714, 2.001], [-2.001, 7.021, 2.001], [4.002, 5.714, 2.001], [-10.005, 7.021, 2.001], [0.0, 5.714, 2.001], [-2.001, 1.308, 2.001], [-8.004, 4.406, 4.002], [-6.003, 8.57, 4.002], [-4.002, 4.406, 4.002], [-6.003, 2.857, 4.002], [-8.004, 10.119, 4.002], [2.001, 2.857, 4.002], [0.0, 4.406, 4.002], [-2.001, 2.857, 4.002], [-8.004, 5.714, 6.003], [-6.003, 7.021, 6.003], [-4.002, 5.714, 6.003], [-2.001, 7.021, 6.003], [4.002, 5.714, 6.003], [-10.005, 7.021, 6.003], [0.0, 5.714, 6.003], [-2.001, 1.308, 6.003], [-7.994, 10.032, 7.846], [-0.157, 4.288, 7.872], [-3.995, 4.313, 7.989], [1.934, 2.903, 7.916], [-7.905, 4.526, 8.091], [-5.883, 8.633, 8.015], [-2.02, 8.506, 8.095], [-2.074, 2.623, 8.177], [-8.109, 11.281, 9.773], [-3.944, 5.725, 9.856], [-0.191, 5.31, 9.955], [-7.753, 6.119, 9.933], [-10.144, 7.376, 10.266], [-5.67, 7.319, 10.248], [-1.945, 6.919, 10.257], [1.801, 6.542, 10.268], [-8.065, 9.472, 11.381], [-4.126, 4.009, 11.707], [-7.601, 4.662, 11.895], [-0.692, 3.219, 11.9], [1.52, 4.278, 12.358], [0.224, 0.801, 12.503], [-5.71, 9.163, 12.5], [-2.084, 5.301, 12.466], [-2.819, 1.943, 12.532], [-2.106, 8.396, 12.534], [-5.517, 6.015, 12.582], [-8.65, 6.984, 12.714], [-8.143, 9.671, 13.668], [-4.12, 4.029, 14.543], [-7.359, 4.627, 14.626], [-0.938, 3.361, 14.585], [-3.722, 7.174, 14.726], [-0.643, 6.573, 14.738], [2.431, 5.864, 14.826], [-10.365, 5.321, 14.942], [-6.79, 7.783, 14.935], [-9.985, 8.392, 14.969], [-8.188, 9.708, 16.849], [-8.533, 6.476, 16.808], [-4.978, 9.11, 16.766], [0.638, 4.637, 16.714], [0.144, 1.505, 16.723], [-2.385, 5.219, 16.623], [-2.859, 2.215, 16.574], [-5.442, 5.777, 16.6], [-1.933, 8.512, 16.609], [-6.818, 7.8, 18.64], [-7.212, 4.645, 18.653], [-3.71, 7.154, 18.567], [-10.001, 8.42, 18.647], [-10.409, 5.3, 18.615], [-1.088, 3.353, 18.645], [2.465, 5.918, 18.627], [-4.141, 3.999, 18.653], [-0.592, 6.565, 18.551], [-8.205, 9.712, 20.666], [-8.654, 6.54, 20.703], [-5.064, 9.1, 20.642], [0.736, 4.63, 20.699], [0.243, 1.46, 20.76], [-2.325, 5.31, 20.648], [-2.843, 2.037, 20.725], [-5.475, 5.951, 20.727], [-1.927, 8.397, 20.643]]}, "structure_relaxed_in_r2scan": {"lattice_angstrom": [[4.002, 5.714, 0.0], [-12.006, 5.714, 0.0], [-1.432, 0.997, 40.813]], "species": ["Au", "Au", "Au", "Au", "Au", "Au", "Au", "Au", "Au", "Hf", "Hf", "Hf", "Hf", "Hf", "Hf", "Hf", "Hf", "P", "P", "P", "Ga", "P", "Hf", "P", "Ga", "Ga", "Hf", "Ga", "In", "P", "In", "P", "In", "P", "In", "P", "P", "P", "P", "P", "Ga", "Ga", "Ga", "Ga", "In", "In", "In", "In", "P", "P", "P", "P", "Ga", "P", "Ga", "P", "Ga", "P", "Ga", "P", "P", "In", "P", "In", "P", "In", "P", "In", "Ga", "P", "Ga", "P", "Ga", "P", "Ga", "P", "P", "In", "P", "In", "P", "In", "P", "In", "Ga", "P", "Ga", "P", "Ga", "P", "Ga", "P", "P", "In", "P", "In", "P", "In", "P", "In", "Ga", "P", "Ga", "P", "Ga", "P", "Ga", "P", "P", "P", "P", "In", "P", "In", "In", "In", "Ga", "Ga", "Ga", "Ga", "In", "P", "P", "P", "P", "P", "P", "P", "Hf", "Hf", "Hf", "Hf", "Hf", "Hf", "Hf", "Hf", "P", "Hf", "Hf", "Hf", "Hf", "Hf", "Hf", "Hf", "Hf", "Hf", "Au", "Au", "Au", "Au", "Au", "Au", "Au", "Au", "Au", "Hf", "Hf", "Hf", "Hf", "Hf", "Hf", "Hf", "Hf", "Hf", "Hf", "Hf", "Hf", "Hf", "Hf", "Hf", "Hf", "Hf", "Hf"], "cartesian_positions_angstrom": [[-2.631, 2.963, -18.406], [-5.838, 3.574, -18.365], [-5.445, 6.813, -18.326], [-4.982, 9.93, -18.293], [-2.207, 6.273, -18.248], [0.448, 2.387, -18.228], [0.791, 5.443, -18.054], [-8.002, 10.47, -18.013], [-8.358, 7.447, -17.894], [-1.276, 1.104, -16.375], [-0.201, 7.635, -16.351], [-1.325, 4.46, -16.32], [-6.736, 5.267, -16.22], [2.046, 3.659, -16.215], [-10.241, 6.235, -16.195], [-3.734, 7.607, -16.222], [-7.11, 8.316, -15.447], [-5.004, 9.796, -15.775], [-5.895, 3.18, -14.987], [-2.383, 2.663, -14.69], [0.695, 5.441, -14.603], [-5.352, 6.697, -14.463], [-3.981, 4.656, -14.23], [-9.42, 7.78, -14.189], [-8.334, 10.95, -14.348], [-1.778, 6.394, -14.18], [0.086, 2.668, -14.054], [-8.137, 5.792, -13.914], [-6.112, 8.574, -12.38], [0.12, 4.551, -12.132], [-2.076, 8.346, -12.191], [-7.958, 10.368, -12.025], [-2.032, 2.935, -11.95], [-8.039, 4.383, -12.01], [-9.841, 8.76, -11.737], [-4.114, 4.318, -11.75], [-2.033, 1.323, -9.994], [-6.048, 7.099, -10.175], [-2.059, 6.994, -10.004], [-9.967, 7.027, -9.951], [-8.008, 11.51, -9.968], [-0.042, 5.718, -9.998], [-7.977, 5.692, -10.014], [-4.085, 5.76, -9.909], [-2.037, 2.88, -7.995], [-6.015, 8.547, -8.072], [-2.022, 8.558, -8.015], [-9.988, 8.597, -7.972], [-0.009, 4.402, -8.007], [-7.989, 10.146, -8.007], [-8.012, 4.404, -8.009], [-4.045, 4.416, -7.961], [-8.004, 5.714, -6.003], [-6.003, 7.021, -6.003], [-4.002, 5.714, -6.003], [-2.001, 7.021, -6.003], [4.002, 5.714, -6.003], [-10.005, 7.021, -6.003], [0.0, 5.714, -6.003], [-2.001, 1.308, -6.003], [-8.004, 4.406, -4.002], [-6.003, 8.57, -4.002], [-4.002, 4.406, -4.002], [-6.003, 2.857, -4.002], [-8.004, 10.119, -4.002], [2.001, 2.857, -4.002], [0.0, 4.406, -4.002], [-2.001, 2.857, -4.002], [-8.004, 5.714, -2.001], [-6.003, 7.021, -2.001], [-4.002, 5.714, -2.001], [-2.001, 7.021, -2.001], [4.002, 5.714, -2.001], [-10.005, 7.021, -2.001], [0.0, 5.714, -2.001], [-2.001, 1.308, -2.001], [-8.004, 4.406, 0.0], [-6.003, 8.57, 0.0], [-4.002, 4.406, 0.0], [-6.003, 2.857, 0.0], [-8.004, 10.119, 0.0], [2.001, 2.857, 0.0], [0.0, 4.406, 0.0], [-2.001, 2.857, 0.0], [-8.004, 5.714, 2.001], [-6.003, 7.021, 2.001], [-4.002, 5.714, 2.001], [-2.001, 7.021, 2.001], [4.002, 5.714, 2.001], [-10.005, 7.021, 2.001], [0.0, 5.714, 2.001], [-2.001, 1.308, 2.001], [-8.004, 4.406, 4.002], [-6.003, 8.57, 4.002], [-4.002, 4.406, 4.002], [-6.003, 2.857, 4.002], [-8.004, 10.119, 4.002], [2.001, 2.857, 4.002], [0.0, 4.406, 4.002], [-2.001, 2.857, 4.002], [-8.004, 5.714, 6.003], [-6.003, 7.021, 6.003], [-4.002, 5.714, 6.003], [-2.001, 7.021, 6.003], [4.002, 5.714, 6.003], [-10.005, 7.021, 6.003], [0.0, 5.714, 6.003], [-2.001, 1.308, 6.003], [-7.998, 10.057, 7.878], [-0.101, 4.363, 7.914], [-4.019, 4.35, 7.979], [1.934, 2.897, 7.941], [-7.925, 4.51, 8.078], [-5.906, 8.624, 8.026], [-2.019, 8.511, 8.083], [-2.032, 2.752, 8.085], [-8.203, 11.356, 9.79], [-3.967, 5.716, 9.885], [-0.09, 5.458, 10.006], [-7.775, 6.045, 9.963], [-10.15, 7.352, 10.294], [-5.73, 7.311, 10.267], [-1.982, 6.942, 10.185], [1.78, 6.817, 10.048], [-8.146, 9.498, 11.426], [-4.076, 3.993, 11.75], [-7.582, 4.624, 11.959], [-0.673, 3.043, 12.053], [1.436, 4.231, 12.49], [0.277, 0.697, 12.541], [-5.724, 9.118, 12.471], [-1.932, 5.247, 12.331], [-2.829, 1.854, 12.491], [-2.094, 8.346, 12.479], [-5.478, 5.993, 12.567], [-8.633, 6.934, 12.702], [-8.159, 9.614, 13.685], [-4.07, 4.013, 14.55], [-7.301, 4.571, 14.66], [-0.904, 3.375, 14.661], [-3.692, 7.157, 14.719], [-0.649, 6.539, 14.704], [2.432, 5.827, 14.888], [-10.323, 5.266, 14.941], [-6.778, 7.719, 14.937], [-9.961, 8.329, 15.006], [-8.135, 9.677, 16.825], [-8.514, 6.426, 16.871], [-4.944, 9.034, 16.778], [0.655, 4.624, 16.813], [0.164, 1.465, 16.72], [-2.379, 5.234, 16.699], [-2.846, 2.195, 16.562], [-5.426, 5.768, 16.62], [-1.883, 8.471, 16.679], [-6.795, 7.765, 18.669], [-7.2, 4.604, 18.67], [-3.695, 7.136, 18.603], [-9.963, 8.398, 18.628], [-10.39, 5.234, 18.633], [-1.073, 3.315, 18.642], [2.517, 5.9, 18.64], [-4.12, 3.976, 18.659], [-0.563, 6.547, 18.566], [-8.212, 9.682, 20.744], [-8.633, 6.513, 20.734], [-5.043, 9.054, 20.71], [0.768, 4.603, 20.704], [0.294, 1.442, 20.786], [-2.29, 5.266, 20.684], [-2.8, 1.998, 20.759], [-5.441, 5.908, 20.803], [-1.904, 8.393, 20.686]]}}, {"contact_face": "(001)", "contact_strains_percent": [4.0, -4.1], "area_angstrom2": 114.3, "formula": "Au22Ga38Hf55In35P76", "electron_barrier_eV": 0.78, "hole_barrier_eV": 0.95, "interface_energy_J_per_m2": -0.03, "rough_electron_barriers_at_the_semiconductors_upper_and_lower_faces_from_the_field_in_its_middle_eV": [0.67, 0.89], "k_mesh": [4, 2, 1], "largest_force_eV_per_angstrom": 0.038, "relaxation_settled": true, "thickest_mixed_layer_angstrom": 4.1, "contact_atoms": 77, "contact_atoms_over_3.6_angstrom_from_the_semiconductors": 34, "structure_from_the_learned_potential": {"lattice_angstrom": [[-8.004, 5.714, 0.0], [-4.002, -11.427, 0.0], [4.954, 3.278, 42.727]], "species": ["Au", "Au", "Au", "Au", "Au", "Au", "Au", "Au", "Au", "Au", "Au", "P", "Hf", "Hf", "Hf", "Hf", "Hf", "Hf", "Hf", "Hf", "Hf", "Hf", "P", "P", "P", "P", "Ga", "P", "Ga", "P", "Ga", "Ga", "In", "Ga", "Hf", "In", "In", "In", "P", "P", "P", "P", "In", "P", "P", "P", "P", "P", "Ga", "Ga", "Ga", "Ga", "Ga", "In", "In", "In", "In", "In", "P", "P", "P", "P", "P", "Ga", "P", "Ga", "P", "Ga", "P", "Ga", "P", "Ga", "P", "P", "In", "P", "In", "P", "In", "P", "In", "P", "In", "Ga", "P", "Ga", "P", "Ga", "P", "Ga", "P", "Ga", "P", "P", "In", "P", "In", "P", "In", "P", "In", "P", "In", "Ga", "P", "Ga", "P", "Ga", "P", "Ga", "P", "Ga", "P", "P", "In", "P", "In", "P", "In", "P", "In", "P", "In", "Ga", "P", "Ga", "P", "Ga", "P", "Ga", "P", "Ga", "P", "P", "P", "P", "P", "P", "In", "In", "In", "In", "In", "Ga", "Ga", "Ga", "Ga", "P", "P", "Ga", "P", "P", "P", "In", "P", "P", "In", "In", "In", "P", "Ga", "In", "Hf", "Ga", "P", "P", "Ga", "Hf", "P", "Hf", "P", "Hf", "Hf", "Hf", "P", "Hf", "Hf", "Hf", "Hf", "Hf", "P", "P", "Hf", "Hf", "Hf", "Hf", "Hf", "Hf", "Hf", "Hf", "Hf", "Hf", "Hf", "Au", "Au", "Au", "Au", "Au", "Au", "Au", "Au", "Au", "Au", "Au", "Hf", "Hf", "Hf", "Hf", "Hf", "Hf", "Hf", "Hf", "Hf", "Hf", "Hf", "Hf", "Hf", "Hf", "Hf", "Hf", "Hf", "Hf", "Hf", "Hf", "Hf", "Hf"], "cartesian_positions_angstrom": [[-7.504, -1.23, -18.107], [-9.533, 1.803, -18.033], [-6.567, 4.293, -18.049], [-4.535, 1.322, -18.075], [-6.241, -8.151, -17.938], [-9.959, -2.867, -17.933], [-3.008, -1.277, -17.912], [-5.653, -3.536, -17.993], [-8.098, -5.417, -18.104], [-3.836, -6.08, -17.672], [-0.416, 0.779, -17.558], [-7.378, 1.537, -16.482], [-8.648, 3.791, -16.071], [-9.286, -0.305, -16.028], [-9.816, -5.047, -15.928], [-7.349, -2.961, -15.76], [-3.703, -3.758, -15.985], [-5.626, -0.443, -16.148], [-2.713, 1.005, -15.792], [-4.098, -8.253, -15.848], [-6.381, -5.928, -15.944], [-5.279, 2.999, -15.862], [-3.234, -1.426, -15.373], [-6.618, -8.127, -14.703], [-9.712, -2.673, -14.793], [-5.549, -4.173, -14.221], [-4.335, -10.75, -14.668], [-6.806, 4.576, -14.321], [-3.774, -5.974, -14.109], [-5.364, 1.099, -14.031], [-8.312, -6.144, -13.842], [-7.438, -0.423, -13.901], [-9.306, 1.656, -13.882], [-3.259, 0.027, -13.322], [-6.414, 2.81, -12.518], [-6.108, -8.418, -12.09], [-9.893, -2.74, -12.14], [-5.733, -2.977, -11.945], [-3.975, -6.956, -11.946], [-8.367, -7.192, -11.748], [-7.722, -1.415, -11.79], [-3.654, -1.474, -11.65], [-1.249, -2.398, -11.504], [-6.014, 1.445, -10.216], [-10.093, -4.44, -10.184], [-1.965, 1.325, -10.13], [-1.906, -4.417, -10.002], [-6.0, -4.504, -9.97], [-8.061, 5.52, -10.102], [-8.096, -5.716, -9.919], [-4.023, 0.101, -9.923], [-3.941, -5.696, -9.927], [-7.901, 0.021, -9.885], [-10.014, -2.918, -8.077], [-6.024, 2.831, -8.058], [-5.987, -8.584, -8.049], [-5.984, -2.863, -8.007], [-1.997, -2.858, -7.989], [-3.999, -1.278, -7.984], [-8.018, -7.043, -7.968], [-3.976, -7.043, -7.984], [-8.003, 4.422, -7.982], [-7.997, -1.352, -7.97], [-8.004, -5.714, -6.003], [-6.003, 1.308, -6.003], [-8.004, 0.0, -6.003], [-10.005, -4.406, -6.003], [-4.002, -5.714, -6.003], [-2.001, 1.308, -6.003], [-4.002, 0.0, -6.003], [-6.003, -4.406, -6.003], [0.0, 0.0, -6.003], [-2.001, -4.406, -6.003], [-8.004, -7.021, -4.002], [-6.003, 2.857, -4.002], [-8.004, -1.308, -4.002], [-10.005, -2.857, -4.002], [-4.002, -7.021, -4.002], [-6.003, -8.57, -4.002], [-4.002, -1.308, -4.002], [-6.003, -2.857, -4.002], [-8.004, 4.406, -4.002], [-2.001, -2.857, -4.002], [-8.004, -5.714, -2.001], [-6.003, 1.308, -2.001], [-8.004, 0.0, -2.001], [-10.005, -4.406, -2.001], [-4.002, -5.714, -2.001], [-2.001, 1.308, -2.001], [-4.002, 0.0, -2.001], [-6.003, -4.406, -2.001], [0.0, 0.0, -2.001], [-2.001, -4.406, -2.001], [-8.004, -7.021, 0.0], [-6.003, 2.857, 0.0], [-8.004, -1.308, 0.0], [-10.005, -2.857, 0.0], [-4.002, -7.021, 0.0], [-6.003, -8.57, 0.0], [-4.002, -1.308, 0.0], [-6.003, -2.857, 0.0], [-8.004, 4.406, 0.0], [-2.001, -2.857, 0.0], [-8.004, -5.714, 2.001], [-6.003, 1.308, 2.001], [-8.004, 0.0, 2.001], [-10.005, -4.406, 2.001], [-4.002, -5.714, 2.001], [-2.001, 1.308, 2.001], [-4.002, 0.0, 2.001], [-6.003, -4.406, 2.001], [0.0, 0.0, 2.001], [-2.001, -4.406, 2.001], [-8.004, -7.021, 4.002], [-6.003, 2.857, 4.002], [-8.004, -1.308, 4.002], [-10.005, -2.857, 4.002], [-4.002, -7.021, 4.002], [-6.003, -8.57, 4.002], [-4.002, -1.308, 4.002], [-6.003, -2.857, 4.002], [-8.004, 4.406, 4.002], [-2.001, -2.857, 4.002], [-8.004, -5.714, 6.003], [-6.003, 1.308, 6.003], [-8.004, 0.0, 6.003], [-10.005, -4.406, 6.003], [-4.002, -5.714, 6.003], [-2.001, 1.308, 6.003], [-4.002, 0.0, 6.003], [-6.003, -4.406, 6.003], [0.0, 0.0, 6.003], [-2.001, -4.406, 6.003], [-8.002, 4.357, 7.902], [-8.002, -1.334, 7.923], [-8.011, -7.048, 7.968], [-4.017, -7.041, 8.0], [-4.005, -1.287, 8.067], [-9.993, -2.835, 7.99], [-5.986, -2.852, 7.999], [-2.031, -2.861, 8.029], [-6.009, 2.804, 8.051], [-6.009, -8.626, 8.097], [-7.923, 5.807, 9.713], [-8.019, -5.715, 9.932], [-8.104, -0.132, 9.923], [-4.015, -5.655, 9.906], [-6.104, 1.165, 10.027], [-6.01, -4.382, 10.042], [-4.045, -0.073, 10.144], [-1.995, -4.348, 10.098], [-9.939, -4.26, 10.098], [-2.032, 1.231, 10.322], [-7.733, -8.007, 11.495], [-7.246, 4.646, 11.628], [-4.989, -7.077, 11.727], [-8.952, -1.857, 11.865], [-6.2, -2.761, 12.016], [-6.638, 2.097, 12.312], [-4.098, -1.08, 12.419], [-1.103, 0.464, 12.468], [-1.844, -3.374, 12.563], [-10.054, -4.784, 12.698], [-3.206, -5.844, 12.776], [-3.894, -8.593, 12.861], [-7.877, -5.933, 13.206], [-4.924, 0.66, 13.876], [-7.817, 4.185, 14.069], [-5.51, -4.354, 14.232], [-5.681, -6.901, 14.394], [-7.714, -1.47, 14.428], [-4.877, 3.552, 14.579], [-2.535, -0.797, 14.616], [-10.159, -1.757, 14.737], [-2.941, 1.854, 14.786], [-5.321, -1.943, 14.973], [-7.468, 0.959, 15.112], [-8.012, -4.096, 15.036], [-4.273, -9.824, 15.015], [-3.144, -4.427, 15.153], [-10.328, -5.892, 15.682], [-1.112, -2.716, 15.94], [-4.748, 0.588, 16.702], [-5.67, -4.348, 16.951], [-6.667, 3.144, 17.062], [-7.605, -1.688, 17.073], [-3.91, -6.899, 17.061], [-0.62, -0.282, 17.183], [-6.306, -8.897, 17.134], [-8.156, -6.326, 17.181], [-10.174, -3.771, 17.23], [-3.293, -2.178, 17.284], [-9.411, 0.868, 17.478], [-10.344, -6.107, 19.163], [-0.939, -2.427, 19.148], [-6.889, 0.707, 18.615], [-9.857, -1.49, 19.097], [-4.278, -9.102, 19.177], [-2.803, 0.298, 18.979], [-3.695, -4.645, 19.14], [-6.022, -6.573, 19.047], [-4.524, 2.775, 18.995], [-5.475, -2.099, 19.019], [-7.848, -4.032, 18.967], [-6.748, 2.946, 20.823], [-9.311, 0.899, 20.85], [-7.548, -1.644, 20.799], [-10.029, -3.774, 20.899], [-0.648, -0.083, 20.831], [-3.205, -2.234, 20.828], [-3.945, -6.87, 21.11], [-6.46, -8.879, 21.055], [-5.03, 0.397, 20.767], [-5.764, -4.306, 21.038], [-8.161, -6.354, 21.053], [-10.518, -6.121, 22.864], [-0.916, -2.491, 22.858], [-7.169, 0.643, 22.926], [-9.558, -1.421, 22.913], [-4.225, -9.273, 22.995], [-2.87, 0.043, 22.787], [-3.45, -4.461, 22.966], [-6.075, -6.603, 23.317], [-4.752, 2.681, 22.979], [-5.422, -1.828, 22.853], [-7.916, -3.939, 23.018]]}, "structure_relaxed_in_r2scan": {"lattice_angstrom": [[-8.004, 5.714, 0.0], [-4.002, -11.427, 0.0], [4.958, 3.17, 42.729]], "species": ["Au", "Au", "Au", "Au", "Au", "Au", "Au", "Au", "Au", "Au", "Au", "P", "Hf", "Hf", "Hf", "Hf", "Hf", "Hf", "Hf", "Hf", "Hf", "Hf", "P", "P", "P", "P", "Ga", "P", "Ga", "P", "Ga", "Ga", "In", "Ga", "Hf", "In", "In", "In", "P", "P", "P", "P", "In", "P", "P", "P", "P", "P", "Ga", "Ga", "Ga", "Ga", "Ga", "In", "In", "In", "In", "In", "P", "P", "P", "P", "P", "Ga", "P", "Ga", "P", "Ga", "P", "Ga", "P", "Ga", "P", "P", "In", "P", "In", "P", "In", "P", "In", "P", "In", "Ga", "P", "Ga", "P", "Ga", "P", "Ga", "P", "Ga", "P", "P", "In", "P", "In", "P", "In", "P", "In", "P", "In", "Ga", "P", "Ga", "P", "Ga", "P", "Ga", "P", "Ga", "P", "P", "In", "P", "In", "P", "In", "P", "In", "P", "In", "Ga", "P", "Ga", "P", "Ga", "P", "Ga", "P", "Ga", "P", "P", "P", "P", "P", "P", "In", "In", "In", "In", "In", "Ga", "Ga", "Ga", "Ga", "P", "P", "Ga", "P", "P", "P", "In", "P", "P", "In", "In", "In", "P", "Ga", "In", "Hf", "Ga", "P", "P", "Ga", "Hf", "P", "Hf", "P", "Hf", "Hf", "Hf", "P", "Hf", "Hf", "Hf", "Hf", "Hf", "P", "P", "Hf", "Hf", "Hf", "Hf", "Hf", "Hf", "Hf", "Hf", "Hf", "Hf", "Hf", "Au", "Au", "Au", "Au", "Au", "Au", "Au", "Au", "Au", "Au", "Au", "Hf", "Hf", "Hf", "Hf", "Hf", "Hf", "Hf", "Hf", "Hf", "Hf", "Hf", "Hf", "Hf", "Hf", "Hf", "Hf", "Hf", "Hf", "Hf", "Hf", "Hf", "Hf"], "cartesian_positions_angstrom": [[-7.452, -1.021, -18.107], [-9.541, 1.942, -18.031], [-6.587, 4.328, -18.002], [-4.505, 1.358, -18.008], [-6.162, -8.13, -17.882], [-9.978, -2.815, -17.99], [-2.879, -1.109, -17.875], [-5.598, -3.381, -18.027], [-8.124, -5.259, -18.095], [-3.81, -5.998, -17.674], [-0.338, 0.899, -17.514], [-7.418, 1.576, -16.504], [-8.647, 3.854, -15.929], [-9.317, -0.216, -16.034], [-9.815, -4.964, -15.884], [-7.369, -2.814, -15.833], [-3.682, -3.64, -15.978], [-5.605, -0.32, -15.985], [-2.557, 1.062, -15.732], [-4.124, -8.143, -15.766], [-6.34, -5.69, -16.01], [-5.363, 2.949, -15.764], [-3.215, -1.319, -15.28], [-6.749, -7.965, -15.112], [-9.712, -2.569, -14.875], [-5.607, -4.017, -14.23], [-4.236, -10.693, -14.567], [-6.743, 4.636, -14.244], [-3.811, -5.786, -14.075], [-5.618, 1.138, -13.852], [-8.235, -6.149, -13.882], [-7.578, -0.429, -13.869], [-9.373, 1.669, -13.825], [-3.506, 0.211, -13.26], [-6.407, 2.926, -12.389], [-6.08, -8.774, -12.279], [-9.905, -2.78, -12.17], [-5.736, -2.927, -11.918], [-4.05, -7.075, -12.072], [-8.197, -7.291, -11.832], [-7.772, -1.435, -11.768], [-3.688, -1.422, -11.66], [-1.288, -2.333, -11.521], [-6.031, 1.432, -10.168], [-10.062, -4.509, -10.226], [-1.958, 1.298, -10.06], [-1.955, -4.434, -10.051], [-5.984, -4.523, -9.996], [-8.07, 5.516, -10.039], [-8.032, -5.787, -9.996], [-4.024, 0.09, -9.888], [-3.965, -5.772, -10.005], [-7.937, 0.02, -9.895], [-10.007, -2.958, -8.117], [-6.013, 2.832, -8.046], [-5.976, -8.571, -8.039], [-5.998, -2.882, -8.027], [-2.018, -2.893, -8.017], [-4.012, -1.304, -7.963], [-8.008, -7.04, -7.978], [-3.957, -7.054, -8.001], [-8.013, 4.384, -7.952], [-8.011, -1.357, -7.97], [-8.004, -5.714, -6.003], [-6.003, 1.308, -6.003], [-8.004, 0.0, -6.003], [-10.005, -4.406, -6.003], [-4.002, -5.714, -6.003], [-2.001, 1.308, -6.003], [-4.002, 0.0, -6.003], [-6.003, -4.406, -6.003], [0.0, 0.0, -6.003], [-2.001, -4.406, -6.003], [-8.004, -7.021, -4.002], [-6.003, 2.857, -4.002], [-8.004, -1.308, -4.002], [-10.005, -2.857, -4.002], [-4.002, -7.021, -4.002], [-6.003, -8.57, -4.002], [-4.002, -1.308, -4.002], [-6.003, -2.857, -4.002], [-8.004, 4.406, -4.002], [-2.001, -2.857, -4.002], [-8.004, -5.714, -2.001], [-6.003, 1.308, -2.001], [-8.004, 0.0, -2.001], [-10.005, -4.406, -2.001], [-4.002, -5.714, -2.001], [-2.001, 1.308, -2.001], [-4.002, 0.0, -2.001], [-6.003, -4.406, -2.001], [0.0, 0.0, -2.001], [-2.001, -4.406, -2.001], [-8.004, -7.021, 0.0], [-6.003, 2.857, 0.0], [-8.004, -1.308, 0.0], [-10.005, -2.857, 0.0], [-4.002, -7.021, 0.0], [-6.003, -8.57, 0.0], [-4.002, -1.308, 0.0], [-6.003, -2.857, 0.0], [-8.004, 4.406, 0.0], [-2.001, -2.857, 0.0], [-8.004, -5.714, 2.001], [-6.003, 1.308, 2.001], [-8.004, 0.0, 2.001], [-10.005, -4.406, 2.001], [-4.002, -5.714, 2.001], [-2.001, 1.308, 2.001], [-4.002, 0.0, 2.001], [-6.003, -4.406, 2.001], [0.0, 0.0, 2.001], [-2.001, -4.406, 2.001], [-8.004, -7.021, 4.002], [-6.003, 2.857, 4.002], [-8.004, -1.308, 4.002], [-10.005, -2.857, 4.002], [-4.002, -7.021, 4.002], [-6.003, -8.57, 4.002], [-4.002, -1.308, 4.002], [-6.003, -2.857, 4.002], [-8.004, 4.406, 4.002], [-2.001, -2.857, 4.002], [-8.004, -5.714, 6.003], [-6.003, 1.308, 6.003], [-8.004, 0.0, 6.003], [-10.005, -4.406, 6.003], [-4.002, -5.714, 6.003], [-2.001, 1.308, 6.003], [-4.002, 0.0, 6.003], [-6.003, -4.406, 6.003], [0.0, 0.0, 6.003], [-2.001, -4.406, 6.003], [-8.005, 4.351, 7.894], [-8.021, -1.322, 7.925], [-8.021, -7.051, 7.961], [-4.016, -7.052, 7.983], [-4.022, -1.295, 8.041], [-9.989, -2.846, 8.0], [-6.014, -2.851, 8.011], [-2.041, -2.864, 8.046], [-6.014, 2.794, 8.07], [-6.022, -8.62, 8.102], [-7.89, 5.819, 9.703], [-8.009, -5.742, 9.964], [-8.166, -0.142, 9.962], [-4.016, -5.649, 9.885], [-6.148, 1.144, 10.041], [-6.008, -4.382, 10.042], [-4.071, -0.084, 10.121], [-2.026, -4.335, 10.13], [-9.906, -4.268, 10.102], [-2.027, 1.196, 10.27], [-7.774, -8.048, 11.501], [-7.234, 4.631, 11.62], [-4.951, -7.028, 11.739], [-8.937, -1.887, 11.92], [-6.208, -2.863, 12.09], [-6.655, 2.097, 12.324], [-4.154, -1.09, 12.381], [-1.176, 0.473, 12.471], [-1.9, -3.276, 12.589], [-10.102, -4.778, 12.733], [-3.199, -5.778, 12.828], [-3.9, -8.594, 12.828], [-7.909, -5.956, 13.182], [-4.922, 0.652, 13.85], [-7.821, 4.207, 14.05], [-5.44, -4.362, 14.284], [-5.687, -6.904, 14.364], [-7.696, -1.41, 14.494], [-4.86, 3.535, 14.596], [-2.536, -0.835, 14.587], [-10.155, -1.749, 14.76], [-2.934, 1.837, 14.728], [-5.28, -1.919, 14.967], [-7.428, 1.003, 15.105], [-7.931, -4.018, 14.89], [-4.294, -9.818, 14.98], [-3.125, -4.426, 15.218], [-10.318, -5.876, 15.643], [-1.088, -2.703, 15.979], [-4.681, 0.619, 16.655], [-5.731, -4.333, 16.95], [-6.636, 3.166, 17.102], [-7.526, -1.694, 17.098], [-3.889, -6.907, 17.052], [-0.601, -0.255, 17.176], [-6.304, -8.828, 17.056], [-8.15, -6.263, 17.172], [-10.098, -3.752, 17.182], [-3.296, -2.162, 17.31], [-9.276, 0.846, 17.503], [-10.37, -6.108, 19.182], [-0.935, -2.382, 19.188], [-6.74, 0.701, 18.606], [-9.872, -1.493, 19.077], [-4.273, -9.12, 19.124], [-2.75, 0.311, 18.914], [-3.687, -4.622, 18.952], [-6.022, -6.618, 19.05], [-4.488, 2.764, 18.998], [-5.423, -2.124, 19.104], [-7.794, -4.065, 19.083], [-6.756, 2.934, 20.834], [-9.355, 0.911, 20.834], [-7.537, -1.627, 20.782], [-10.048, -3.761, 20.87], [-0.654, -0.073, 20.86], [-3.175, -2.227, 20.891], [-3.918, -6.861, 21.082], [-6.424, -8.881, 21.067], [-4.971, 0.405, 20.798], [-5.675, -4.335, 21.019], [-8.151, -6.358, 21.033], [-10.489, -6.114, 22.852], [-0.907, -2.498, 22.903], [-7.177, 0.642, 22.94], [-9.559, -1.417, 22.92], [-4.161, -9.245, 23.025], [-2.837, 0.095, 22.876], [-3.429, -4.491, 23.06], [-6.04, -6.59, 23.334], [-4.742, 2.694, 23.01], [-5.424, -1.877, 22.888], [-7.885, -3.954, 22.984]]}}, {"contact_face": "(001)", "contact_strains_percent": [1.6, -4.0], "area_angstrom2": 91.5, "formula": "Au18Ga28Hf56In26P56", "electron_barrier_eV": 0.96, "hole_barrier_eV": 0.78, "interface_energy_J_per_m2": 0.15, "rough_electron_barriers_at_the_semiconductors_upper_and_lower_faces_from_the_field_in_its_middle_eV": [1.31, 0.6], "depth_of_the_deepest_atom_whose_bonding_differs_from_the_bulks_angstrom": 3.8, "k_mesh": [4, 4, 1], "largest_force_eV_per_angstrom": 0.079, "relaxation_settled": true, "thickest_mixed_layer_angstrom": 3.0, "contact_atoms": 74, "contact_atoms_over_3.6_angstrom_from_the_semiconductors": 44, "structure_from_the_learned_potential": {"lattice_angstrom": [[8.004, 5.714, 0.0], [-8.004, 5.714, 0.0], [3.371, 2.809, 43.623]], "species": ["Hf", "Hf", "Hf", "Hf", "Hf", "Hf", "Hf", "Hf", "Hf", "Hf", "Hf", "Hf", "Hf", "Hf", "Hf", "Hf", "Hf", "Hf", "P", "P", "P", "P", "Ga", "Ga", "Ga", "Ga", "Hf", "In", "In", "P", "P", "In", "In", "P", "P", "P", "P", "P", "Ga", "P", "Ga", "Ga", "Ga", "In", "In", "In", "In", "P", "P", "P", "P", "Ga", "P", "Ga", "P", "Ga", "P", "Ga", "P", "P", "In", "P", "In", "P", "In", "P", "In", "Ga", "P", "Ga", "P", "Ga", "P", "Ga", "P", "P", "In", "P", "In", "P", "In", "P", "In", "Ga", "P", "Ga", "P", "Ga", "P", "Ga", "P", "P", "In", "P", "In", "P", "In", "P", "In", "Ga", "P", "Ga", "P", "Ga", "P", "Ga", "P", "P", "P", "In", "P", "P", "In", "In", "In", "Ga", "Ga", "P", "In", "Ga", "Ga", "Hf", "Hf", "P", "P", "P", "In", "P", "P", "P", "Hf", "Hf", "Hf", "Hf", "Hf", "Hf", "Hf", "Hf", "P", "Hf", "Hf", "Hf", "Hf", "Hf", "Hf", "Hf", "Hf", "Hf", "Au", "Au", "Au", "Au", "Au", "Au", "Au", "Au", "Au", "Hf", "Hf", "Hf", "Hf", "Hf", "Hf", "Hf", "Hf", "Hf", "Hf", "Hf", "Hf", "Hf", "Hf", "Hf", "Hf", "Hf", "Hf", "Au", "Au", "Au", "Au", "Au", "Au", "Au", "Au", "Au"], "cartesian_positions_angstrom": [[-2.212, 7.273, -18.403], [2.34, 7.961, -18.361], [-0.388, 9.964, -18.343], [-3.966, 4.784, -18.266], [0.506, 5.322, -18.237], [4.901, 6.126, -18.18], [-6.687, 6.822, -18.126], [3.118, 3.556, -18.079], [-1.351, 2.89, -18.055], [0.101, 7.64, -16.422], [-2.41, 9.405, -16.297], [1.754, 10.236, -16.24], [-1.81, 5.217, -16.127], [-4.293, 6.959, -16.103], [2.618, 5.892, -16.044], [4.292, 8.369, -16.007], [7.037, 6.308, -15.971], [0.891, 3.248, -15.937], [3.304, 3.604, -15.252], [-1.447, 2.934, -14.876], [1.979, 8.13, -14.536], [-1.771, 7.43, -14.46], [-6.67, 6.496, -14.303], [4.865, 5.405, -14.144], [0.287, 5.567, -14.124], [-4.408, 5.017, -14.108], [-0.242, 9.62, -13.999], [1.929, 2.702, -12.359], [-1.894, 2.928, -12.2], [3.987, 4.354, -12.076], [0.096, 4.525, -11.983], [1.988, 8.517, -11.928], [-2.115, 8.417, -11.91], [-4.002, 4.332, -11.913], [-0.054, 10.071, -11.645], [6.011, 7.05, -10.145], [-5.998, 7.074, -10.103], [2.035, 6.946, -10.0], [4.044, 5.644, -10.062], [-2.016, 6.914, -9.95], [-4.058, 5.694, -9.952], [0.029, 5.671, -9.929], [0.011, 11.522, -9.82], [-2.021, 2.829, -8.05], [2.033, 2.848, -8.031], [2.006, 8.551, -8.014], [-2.001, 8.565, -8.005], [4.024, 4.416, -8.02], [-4.014, 4.389, -7.985], [0.003, 4.359, -7.973], [0.006, 10.112, -7.943], [-4.002, 5.714, -6.003], [2.001, 7.021, -6.003], [8.004, 5.714, -6.003], [-2.001, 7.021, -6.003], [0.0, 5.714, -6.003], [6.003, 7.021, -6.003], [4.002, 5.714, -6.003], [-6.003, 7.021, -6.003], [-4.002, 4.406, -4.002], [2.001, 8.57, -4.002], [0.0, 10.119, -4.002], [-2.001, 8.57, -4.002], [0.0, 4.406, -4.002], [-2.001, 2.857, -4.002], [4.002, 4.406, -4.002], [2.001, 2.857, -4.002], [-4.002, 5.714, -2.001], [2.001, 7.021, -2.001], [8.004, 5.714, -2.001], [-2.001, 7.021, -2.001], [0.0, 5.714, -2.001], [6.003, 7.021, -2.001], [4.002, 5.714, -2.001], [-6.003, 7.021, -2.001], [-4.002, 4.406, 0.0], [2.001, 8.57, 0.0], [0.0, 10.119, 0.0], [-2.001, 8.57, 0.0], [0.0, 4.406, 0.0], [-2.001, 2.857, 0.0], [4.002, 4.406, 0.0], [2.001, 2.857, 0.0], [-4.002, 5.714, 2.001], [2.001, 7.021, 2.001], [8.004, 5.714, 2.001], [-2.001, 7.021, 2.001], [0.0, 5.714, 2.001], [6.003, 7.021, 2.001], [4.002, 5.714, 2.001], [-6.003, 7.021, 2.001], [-4.002, 4.406, 4.002], [2.001, 8.57, 4.002], [0.0, 10.119, 4.002], [-2.001, 8.57, 4.002], [0.0, 4.406, 4.002], [-2.001, 2.857, 4.002], [4.002, 4.406, 4.002], [2.001, 2.857, 4.002], [-4.002, 5.714, 6.003], [2.001, 7.021, 6.003], [8.004, 5.714, 6.003], [-2.001, 7.021, 6.003], [0.0, 5.714, 6.003], [6.003, 7.021, 6.003], [4.002, 5.714, 6.003], [-6.003, 7.021, 6.003], [-0.083, 4.163, 7.769], [-3.852, 4.145, 7.723], [1.934, 8.693, 7.852], [-0.056, 10.241, 8.037], [3.973, 4.37, 8.024], [1.989, 2.722, 8.199], [-2.031, 8.48, 8.316], [-1.939, 2.441, 8.376], [-7.041, 6.074, 9.44], [-4.128, 5.526, 9.481], [1.527, 6.938, 9.61], [-0.688, 5.638, 9.727], [3.344, 5.509, 9.995], [-2.514, 7.326, 10.826], [-5.298, 6.997, 11.277], [-1.973, 2.988, 11.549], [0.08, 1.12, 11.571], [-4.556, 4.33, 11.594], [2.629, 3.822, 11.598], [1.445, 8.19, 11.704], [4.398, 6.658, 11.804], [-1.019, 9.663, 12.727], [-0.716, 4.67, 13.188], [0.91, 2.758, 13.334], [-3.12, 5.547, 13.346], [-3.448, 8.989, 13.319], [-6.666, 4.97, 13.374], [6.367, 6.292, 13.452], [2.204, 5.634, 13.489], [-0.619, 7.369, 13.634], [3.728, 8.342, 13.684], [-5.098, 7.004, 14.239], [-1.859, 2.996, 15.256], [-1.032, 9.79, 15.475], [1.576, 7.87, 15.669], [-0.04, 5.272, 15.647], [4.326, 5.987, 15.677], [2.585, 3.478, 15.758], [0.643, 0.99, 15.754], [-2.807, 7.259, 15.766], [-4.69, 4.788, 15.789], [-2.282, 4.989, 17.503], [-0.57, 7.602, 17.588], [1.089, 10.124, 17.575], [0.245, 3.184, 17.623], [2.078, 5.747, 17.645], [3.967, 8.229, 17.397], [-5.072, 6.979, 17.666], [4.813, 3.805, 17.612], [6.471, 6.374, 17.55], [-2.804, 7.258, 19.489], [-1.04, 9.83, 19.495], [0.715, 0.924, 19.489], [-0.164, 5.415, 19.513], [1.666, 7.958, 19.49], [-4.581, 4.728, 19.478], [2.51, 3.485, 19.468], [4.306, 6.055, 19.491], [-1.954, 2.855, 19.495], [-2.378, 5.087, 21.577], [-0.587, 7.64, 21.574], [1.188, 10.156, 21.577], [0.307, 3.149, 21.53], [2.098, 5.705, 21.51], [3.858, 8.261, 21.577], [-5.062, 6.964, 21.552], [4.717, 3.788, 21.518], [6.515, 6.329, 21.554], [-1.892, 2.797, 23.451], [-0.07, 5.373, 23.399], [1.682, 7.83, 23.464], [0.666, 0.988, 23.554], [2.483, 3.556, 23.482], [4.29, 5.996, 23.447], [-4.56, 4.73, 23.556], [-2.826, 7.369, 23.486], [-1.15, 9.895, 23.493]]}, "structure_relaxed_in_r2scan": {"lattice_angstrom": [[8.004, 5.714, 0.0], [-8.004, 5.714, 0.0], [3.407, 2.845, 43.668]], "species": ["Hf", "Hf", "Hf", "Hf", "Hf", "Hf", "Hf", "Hf", "Hf", "Hf", "Hf", "Hf", "Hf", "Hf", "Hf", "Hf", "Hf", "Hf", "P", "P", "P", "P", "Ga", "Ga", "Ga", "Ga", "Hf", "In", "In", "P", "P", "In", "In", "P", "P", "P", "P", "P", "Ga", "P", "Ga", "Ga", "Ga", "In", "In", "In", "In", "P", "P", "P", "P", "Ga", "P", "Ga", "P", "Ga", "P", "Ga", "P", "P", "In", "P", "In", "P", "In", "P", "In", "Ga", "P", "Ga", "P", "Ga", "P", "Ga", "P", "P", "In", "P", "In", "P", "In", "P", "In", "Ga", "P", "Ga", "P", "Ga", "P", "Ga", "P", "P", "In", "P", "In", "P", "In", "P", "In", "Ga", "P", "Ga", "P", "Ga", "P", "Ga", "P", "P", "P", "In", "P", "P", "In", "In", "In", "Ga", "Ga", "P", "In", "Ga", "Ga", "Hf", "Hf", "P", "P", "P", "In", "P", "P", "P", "Hf", "Hf", "Hf", "Hf", "Hf", "Hf", "Hf", "Hf", "P", "Hf", "Hf", "Hf", "Hf", "Hf", "Hf", "Hf", "Hf", "Hf", "Au", "Au", "Au", "Au", "Au", "Au", "Au", "Au", "Au", "Hf", "Hf", "Hf", "Hf", "Hf", "Hf", "Hf", "Hf", "Hf", "Hf", "Hf", "Hf", "Hf", "Hf", "Hf", "Hf", "Hf", "Hf", "Au", "Au", "Au", "Au", "Au", "Au", "Au", "Au", "Au"], "cartesian_positions_angstrom": [[-2.222, 7.252, -18.424], [2.292, 7.924, -18.363], [-0.409, 9.933, -18.345], [-3.988, 4.757, -18.308], [0.456, 5.289, -18.284], [4.886, 6.078, -18.223], [-6.72, 6.8, -18.124], [3.078, 3.535, -18.081], [-1.38, 2.848, -18.061], [0.047, 7.605, -16.413], [-2.451, 9.368, -16.306], [1.77, 10.175, -16.258], [-1.831, 5.194, -16.136], [-4.292, 6.934, -16.12], [2.561, 5.884, -16.085], [4.235, 8.32, -16.009], [6.994, 6.267, -15.979], [0.833, 3.245, -15.883], [3.258, 3.587, -15.281], [-1.51, 2.896, -14.834], [1.94, 8.069, -14.474], [-1.833, 7.398, -14.41], [-6.692, 6.427, -14.263], [4.844, 5.381, -14.152], [0.264, 5.746, -14.086], [-4.421, 4.988, -14.13], [-0.252, 9.542, -14.009], [1.931, 2.663, -12.393], [-1.846, 3.008, -12.188], [3.987, 4.345, -12.082], [0.166, 4.564, -12.007], [2.008, 8.547, -11.892], [-2.105, 8.433, -11.882], [-3.983, 4.359, -11.928], [-0.029, 10.111, -11.669], [6.03, 7.07, -10.168], [-5.984, 7.09, -10.091], [2.056, 6.959, -9.978], [4.067, 5.649, -10.078], [-1.99, 6.915, -9.938], [-4.051, 5.712, -9.961], [0.06, 5.677, -9.936], [0.028, 11.539, -9.827], [-2.012, 2.826, -8.058], [2.044, 2.853, -8.024], [2.019, 8.564, -8.001], [-1.997, 8.57, -7.997], [4.033, 4.425, -8.024], [-4.0, 4.398, -7.992], [0.011, 4.363, -7.978], [0.01, 10.115, -7.952], [-4.002, 5.714, -6.003], [2.001, 7.021, -6.003], [8.004, 5.714, -6.003], [-2.001, 7.021, -6.003], [0.0, 5.714, -6.003], [6.003, 7.021, -6.003], [4.002, 5.714, -6.003], [-6.003, 7.021, -6.003], [-4.002, 4.406, -4.002], [2.001, 8.57, -4.002], [0.0, 10.119, -4.002], [-2.001, 8.57, -4.002], [0.0, 4.406, -4.002], [-2.001, 2.857, -4.002], [4.002, 4.406, -4.002], [2.001, 2.857, -4.002], [-4.002, 5.714, -2.001], [2.001, 7.021, -2.001], [8.004, 5.714, -2.001], [-2.001, 7.021, -2.001], [0.0, 5.714, -2.001], [6.003, 7.021, -2.001], [4.002, 5.714, -2.001], [-6.003, 7.021, -2.001], [-4.002, 4.406, 0.0], [2.001, 8.57, 0.0], [0.0, 10.119, 0.0], [-2.001, 8.57, 0.0], [0.0, 4.406, 0.0], [-2.001, 2.857, 0.0], [4.002, 4.406, 0.0], [2.001, 2.857, 0.0], [-4.002, 5.714, 2.001], [2.001, 7.021, 2.001], [8.004, 5.714, 2.001], [-2.001, 7.021, 2.001], [0.0, 5.714, 2.001], [6.003, 7.021, 2.001], [4.002, 5.714, 2.001], [-6.003, 7.021, 2.001], [-4.002, 4.406, 4.002], [2.001, 8.57, 4.002], [0.0, 10.119, 4.002], [-2.001, 8.57, 4.002], [0.0, 4.406, 4.002], [-2.001, 2.857, 4.002], [4.002, 4.406, 4.002], [2.001, 2.857, 4.002], [-4.002, 5.714, 6.003], [2.001, 7.021, 6.003], [8.004, 5.714, 6.003], [-2.001, 7.021, 6.003], [0.0, 5.714, 6.003], [6.003, 7.021, 6.003], [4.002, 5.714, 6.003], [-6.003, 7.021, 6.003], [-0.101, 4.157, 7.781], [-3.848, 4.138, 7.697], [1.937, 8.698, 7.837], [-0.067, 10.217, 8.022], [3.98, 4.385, 8.021], [1.991, 2.735, 8.221], [-2.055, 8.456, 8.314], [-1.968, 2.429, 8.411], [-6.986, 6.014, 9.398], [-4.166, 5.482, 9.472], [1.533, 6.952, 9.616], [-0.68, 5.648, 9.731], [3.341, 5.514, 9.997], [-2.547, 7.231, 10.834], [-5.35, 7.02, 11.204], [-1.914, 2.958, 11.55], [0.059, 1.162, 11.526], [-4.618, 4.35, 11.587], [2.646, 3.823, 11.581], [1.475, 8.195, 11.724], [4.395, 6.629, 11.838], [-0.997, 9.666, 12.746], [-0.705, 4.648, 13.202], [0.925, 2.734, 13.344], [-3.109, 5.536, 13.307], [-3.434, 8.934, 13.276], [-6.666, 5.017, 13.336], [6.412, 6.296, 13.463], [2.22, 5.62, 13.469], [-0.635, 7.363, 13.631], [3.752, 8.371, 13.67], [-5.084, 6.993, 14.251], [-1.838, 3.01, 15.299], [-1.021, 9.788, 15.496], [1.608, 7.894, 15.645], [-0.008, 5.286, 15.645], [4.349, 5.989, 15.669], [2.605, 3.47, 15.757], [0.684, 0.976, 15.77], [-2.79, 7.233, 15.78], [-4.699, 4.79, 15.778], [-2.276, 4.975, 17.549], [-0.54, 7.58, 17.573], [1.104, 10.1, 17.614], [0.242, 3.187, 17.637], [2.114, 5.776, 17.639], [3.998, 8.229, 17.358], [-5.042, 6.973, 17.744], [4.826, 3.831, 17.602], [6.479, 6.399, 17.542], [-2.778, 7.267, 19.478], [-1.031, 9.827, 19.486], [0.72, 0.924, 19.478], [-0.147, 5.409, 19.513], [1.668, 7.94, 19.514], [-4.56, 4.708, 19.478], [2.529, 3.506, 19.459], [4.324, 6.056, 19.521], [-1.945, 2.85, 19.507], [-2.372, 5.094, 21.606], [-0.586, 7.642, 21.603], [1.199, 10.164, 21.594], [0.321, 3.142, 21.548], [2.099, 5.693, 21.567], [3.864, 8.27, 21.62], [-5.043, 6.961, 21.541], [4.735, 3.777, 21.56], [6.553, 6.317, 21.609], [-1.873, 2.799, 23.465], [-0.057, 5.36, 23.437], [1.686, 7.809, 23.488], [0.682, 0.984, 23.603], [2.501, 3.543, 23.518], [4.3, 5.983, 23.447], [-4.556, 4.755, 23.592], [-2.832, 7.399, 23.548], [-1.159, 9.904, 23.565]]}}], "notes_on_the_results": {"notes": ["in cells 1 and 2 the two interfaces together are rich in the semiconductor's anions, as the search could choose among a face's endings and add atoms; a real contact with fewer to draw on could have another barrier", "the chemical potentials given are in the middle of the range that the two crystals allow; the search could add or remove atoms at those, as if from a reservoir, and the interface energy includes what that gained; had the two crystals been their only source, with pure elements left over, the same cells would give about 0.4 J/m², or less if those elements reacted in turn", "in all of its cells the two crystals have mixed, so the interface isn't abrupt: the barrier there is that of the mixed layer found, and not of the contact's own crystal and face, and the interface energy includes the heat of that reaction, as far as this thin cell and short search let it go"]}, "run_times": ["structure search with the learned potential PET-MAD, 4 runs (173 to 226 atoms): 804 to 901 s each on 16 vCPUs (AMD EPYC).", "r²SCAN relaxation in our DFT code, 3 runs (173 to 192 atoms): 407 to 685 s each on 16 vCPUs (AMD EPYC).", "r²SCAN single point in our DFT code (192 atoms): 983 s on 60 vCPUs (AMD EPYC).", "r²SCAN single point in our DFT code (173 atoms): 239 s on 16 vCPUs (AMD EPYC).", "r²SCAN relaxation in our DFT code (226 atoms): 513 s on 60 vCPUs (AMD EPYC).", "r²SCAN single point in our DFT code, 2 runs (184 to 226 atoms): 204 to 284 s each on 60 vCPUs (AMD EPYC)."]}